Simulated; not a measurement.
{"formula": "Sr6AgAl", "space_group": "I4/mmm", "property": "electric field gradients and quadrupole couplings", "method": {"name": "r²SCAN", "program": "dft", "known_error": "In our tests on 74 crystals, 83 quadrupole couplings of various elements lay typically 10% from the measured ones, and within 25% four times in five, though small ones can be far off."}, "notes": ["The gradients are for atoms at rest. Vzz is the tensor's principal value of largest size. A coupling is the size of eQVzz/h, for the isotope's tabulated quadrupole moment Q (Stone, IAEA, INDC(NDS)-0833, 2021). A site's number counts its element's sites in the structure's order."], "caution": "Some of these results are doubtful; see the notes after them.", "structure": {"cell": {"a": 5.733, "c": 20.836}, "sites": [["Sr", "4e", 0, 0, 0.2527], ["Sr", "8g", 0, 0.5, 0.0892], ["Ag", "2a", 0, 0, 0], ["Al", "2b", 0, 0, 0.5]], "relaxed_in": "r²SCAN", "starting_structure": "a calculated one from the Alexandria database"}, "values": {"sites": {"Sr1": {"Vzz_1e21_V_per_m2": -1.22, "asymmetry": 0.0, "isotope": "87Sr", "quadrupole_coupling_size_MHz": 9.0, "highest_NQR_line_MHz": 1.5}, "Sr2": {"Vzz_1e21_V_per_m2": -1.61, "asymmetry": 0.07, "isotope": "87Sr", "quadrupole_coupling_size_MHz": 11.9, "highest_NQR_line_MHz": 1.98}, "Ag": {"Vzz_1e21_V_per_m2": 1.22, "asymmetry": 0.0}, "Al": {"Vzz_1e21_V_per_m2": 0.4, "asymmetry": 0.0, "Vzz_axis": "along c", "isotope": "27Al", "quadrupole_coupling_size_MHz": 1.41, "highest_NQR_line_MHz": 0.423}}}, "ground_state": {"method": "r²SCAN", "program": "dft", "energy_above_hull_meV_per_atom": 56, "magnetic_order": "none"}, "notes_on_the_results": {"notes": ["By Löwdin's projections, Al's p orbital along the axis of Vzz holds 0.83 electrons, and the two across it 0.81 each on average. These counts move charge from anions to cations, so they compare only between sites with like neighbours, and to about 0.03 electron. In our tests an imbalance of under 0.2 electron followed the gradient poorly.", "At Sr1, Sr2 and Ag, a coarser mesh of k-points may change the gradient by up to a quarter, or by 0.04 × 10²¹ V/m² where it is small."]}, "run_times": {"this_property": ["r²SCAN single point with electric field gradients (8 atoms, 1,125 k-points): 11 s on 16 vCPUs (AMD EPYC).", "r²SCAN single point with electric field gradients (8 atoms, 576 k-points): 18 s on 4 vCPUs (AMD EPYC).", "r²SCAN single point (8 atoms, 243 k-points): 15 s on 4 vCPUs (AMD EPYC).", "Together these used 5.1 vCPU-minutes."]}}